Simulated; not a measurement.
{"formula": "Ca2GaAlO5", "space_group": "Ima2", "property": "effective masses", "method": {"name": "r²SCAN without spin–orbit coupling or phonons, as the bare bands' conductivity masses, averaged over each edge's carriers at 300 K", "program": "The DFT code and BoltzTraP2 26.3.1", "known_error": "In our tests against HSE06 with spin–orbit coupling, r²SCAN's mean masses were 8% off for the electrons of 12 semiconductors and 13% off for the holes of nine, which were mostly too light."}, "notes": ["A carrier's mass is the harmonic mean over directions.", "The distance to the next band is the least at one k-point, among the states within 0.1 eV of the edge.", "Values are capped at 50 mₑ. A heavier mass is only rough, and the interpolation's noise can make it far too light.", "The remaining notes are on the crystal's structure and ground state.", "The gap in r²SCAN is typically 20 to 30% too narrow, by our tests."], "structure": {"cell": {"a": 14.725, "b": 5.388, "c": 5.236}, "sites": [["Ca", "8c", 0.1056, 0.0222, 0], ["Ga", "4b", 0.25, 0.5685, 0.0443], ["Al", "4a", 0, 0, 0.4926], ["O", "4b", 0.25, 0.6117, 0.4026], ["O", "8c", 0.0095, 0.7475, 0.2435], ["O", "8c", 0.1375, 0.0549, 0.4733]], "relaxed_in": "r²SCAN", "starting_structure": "a calculated one from the Open Quantum Materials Database"}, "values": {"electron_mass_mₑ": 0.47, "electron_masses_by_direction_mₑ": {"along a": 0.46, "along c": 0.46, "along b": 0.5}, "electron_density_of_states_mass_mₑ": 0.46, "effective_density_of_conduction_states_at_300_K_per_cm3": 7.9e+18, "conduction_bottom_at": "Γ", "distance_to_the_next_conduction_band_eV": 2.3, "hole_mass_mₑ": 1.4, "hole_masses_by_direction_mₑ": {"along c": 0.7, "along b": 1.3, "along a": "over 50"}, "hole_density_of_states_mass_mₑ": 3.0, "effective_density_of_valence_states_at_300_K_per_cm3": 1.3e+20, "valence_top_at": "Γ", "distance_to_the_next_valence_band_eV": 0.43}, "ground_state": {"method": "r²SCAN", "program": "dft", "energy_above_hull_meV_per_atom": 0, "magnetic_order": "none"}, "notes_on_the_results": {"notes": ["Holes, whose edge lies at Γ: 0.70 mₑ along c, 1.27 along b and 14000 along a, with a harmonic mean of 1.35. Their density-of-states mass, with all bands and valleys, is 3.02 mₑ. At the edge's own wavevector, the next band lies 0.55 eV lower. Among the states within 0.1 eV of the edge, that vertical distance falls to about 0.43 eV."]}, "run_times": {"this_property": ["r²SCAN single point with band energies, 5 runs (18 atoms, 72 k-points): from 11 s (bands at 50 k-points) to 24 s (bands at 131 k-points) on 16 vCPUs (AMD EPYC), summing to 92 s.", "r²SCAN single point with band energies, 2 runs (18 atoms, 72 k-points): 13 s (bands at 1 k-point) and 20 s (bands at 27 k-points) on 4 vCPUs (AMD EPYC).", "BoltzTraP2, band interpolation and Boltzmann transport (18 atoms, 3 bands, 418 irreducible k-points): 11 s on 4 vCPUs (Intel Xeon).", "Together these used 27 vCPU-minutes."]}}